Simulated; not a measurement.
{"material": "A free film of polar orthorhombic (Pca2₁) ZrO2 with (101) faces, 8 layers of cations thick, at its crystal's own lattice, with 3 × (O replaced by NH) on each face of the cell", "series": ["A free film of polar orthorhombic (Pca2₁) ZrO2 with (101) faces, 8 layers of cations thick, at its crystal's own lattice, with both faces ended alike. What changes is the ending.", "A free film of a compound in the phase polar orthorhombic (Pca2₁) with (101) faces, 8 layers of cations thick, at its crystal's own lattice, with 3 × (O replaced by NH) on each face of the cell. What changes is the compound.", "A free film of ZrO2 with faces that come from the fluorite cube's {110}, 8 layers of cations thick, at its crystal's own lattice, with 3 × (O replaced by NH) on each face of the cell. What changes is the phase and its face.", "A free film of polar orthorhombic (Pca2₁) ZrO2 with (101) faces, 8 layers of cations thick, at its crystal's own lattice, with n × (O replaced by NH) on each face of the cell. What changes is the number n."], "method": "Plane-wave PAW DFT in VASP 6.6.1, with static nuclei and a 600 eV cutoff, on a neutral periodic film of Zr16O26N6H6 with 14 Å of vacuum and a dipole correction. It was cut from the crystal's r²SCAN+rVV10 structure (indexed on a cell of 5.273, 5.062 and 5.085 Å at 90.0°, 90.0° and 90.0°), with a face of 5.062 × 7.325 Å at 90.0°. Energies are on a 2×1 k-mesh that is shifted off Γ. Levels are on a 2×2 one with Γ, which can miss a band's edge, and so are HSE06's energies, as differences from r²SCAN+rVV10's. One-shot HSE06 is HSE06's energy and levels on r²SCAN+rVV10's orbitals, without self-consistency. There is no vibrational energy, substrate or electrode. The learned potential PET-MAD, with an electrostatic term of ours, relaxed 2713 arrangements of a face on 2 cuts of the crystal, with the inside held, and then 100 whole films. It also relaxed 6 starts made from the forms that like films take at another thickness or strain, in a smaller cell or in a like compound. This film comes from such a start. With steps from PET-MAD, r²SCAN+rVV10 relaxed 8 structures, and this is the lowest that keeps the phase. The others ended +0.00, +0.03, -0.09, +0.43, -0.59, -0.87 and +1.10 eV from it. One that only DFT keeps may have little or no barrier against leaving its phase. No larger cell was searched, and no other phase unless this film or a like one fell into it. Every atom was free, with no symmetry. The other functionals' values are single points on that structure and on its crystal's. By our own marks, a film keeps its phase if at most a twentieth of its middle layers' bonds break, as few are new, and as vectors they lie within 0.35 Å of the crystal's on average. A bond that moves by over 1.2 Å counts as broken.", "known_errors": ["We have no measured energy for this sort of ending.", "The crystals' ionisation energies in HSE06, one-shot or self-consistent, against 9 from photoemission on oxides and GaN: 7% off on average (our mark is 10%), and 3 are too large in size; the changes between them are 71% off (mark 50%), and 24 of 27 go the right way. This missed our marks.", "A search with twice the effort, from another seed, found a lower form, by over 0.02 J/m², in 3 of 34 films with an ending or moved ions that keep their phase. The largest gain was 0.09 J/m², or 8% of their mean surface energy.", "The records give the forms so found, but a film with no such start may have missed as much.", "With hydrogen on the faces, the levels depend on which of several nearly tied arrangements is lowest. In 33 of our first 94 watered films with several forms, those within 0.1 eV of each other differed by over 0.5 eV in the vacuum's step, and by up to 1.9 eV, or 30% of an ionisation energy.", "In PBEsol, Quantum ESPRESSO's energies for each area differ from VASP's by 1.1% on average, in 82 of our bare films.", "On average over the 319 of our bare ZrO2 films that had both, one-shot HSE06 differs from self-consistent HSE06 by 0.2% in the energy for each area, +0.05 eV (+0.6%) in the ionisation energy and +0.12 eV (+2.4%) in the gap."], "doubts": ["Some of these results are doubtful; see the notes after them."], "thickness_at_the_crystal's_density_nm": 1.46, "r²SCAN+rVV10_phase": "Of the 81 bonds that its middle has as cut, it has broken 1, and it has made 1 new. As vectors they lie 0.30 Å from the crystal's. The coordination there is 6.3. So it keeps its phase. It is only metastable, as another film that was found lies 0.87 eV a cell (54 meV per cation) lower in r²SCAN+rVV10, at the same lattice. Of the 81 bonds that that one's middle has as cut, it has broken 11, and it has made 9 new. As vectors they lie 0.64 Å from the crystal's. The coordination there is 6.6. So it has left its phase, as it was cut. Of the compound's crystals that we calculated, each turned and strained to fit, the nearest to its middle is polar orthorhombic (Pca2₁), with the atoms a root-mean-square 0.16 Å off, and the next is tetragonal (P4₂/nmc), at 0.35 Å. That is no close fit.", "energies": {"about": "The film's energy over that of its crystal and the gases, for the area of its two faces, so it's their mean. The cell takes up 6 NH3 and gives off 6 H2O, as free molecules at 0 K.", "excess_energy_J_per_m2": {"r²SCAN+rVV10": 3.397, "r²SCAN": 3.172, "PBEsol": 2.928, "LDA": 3.205, "one-shot HSE06": 2.912, "HSE06": 2.914, "spread_as_percent_of_the_main_value": 14}, "the_compound's_usual_phase": "monoclinic (P2₁/c)", "the_film's_energy_over_that_phase's_crystal_and_the_gases_meV_per_cation": {"r²SCAN+rVV10": 1017.6, "r²SCAN": 967.6, "PBEsol": 899.4, "LDA": 967.3, "one-shot HSE06": 904.8, "HSE06": 905.7}, "its_own_crystal's_part_of_that_meV_per_cation": {"r²SCAN+rVV10": 34.8, "r²SCAN": 50.0, "PBEsol": 52.3, "LDA": 40.1, "one-shot HSE06": 62.4, "HSE06": 62.7}, "coverage": "8.09 × (O replaced by NH) per nm²", "energy_of_the_change_from_the_bare_film_eV": {"for": "each (O replaced by NH)", "r²SCAN+rVV10": 0.968, "r²SCAN": 0.98, "PBEsol": 0.883, "LDA": 0.912, "one-shot HSE06": 0.873, "HSE06": 0.876, "methods_agree_on_the_sign": "yes"}}, "r²SCAN+rVV10_stress": {"about": "The film's stress beyond its crystal's, as the mean of its two faces. It's positive where a face would shrink, and x is along the cell's first axis.", "excess_stress_N_per_m": {"xx": -3.62, "yy": 2.77, "xy": 0.5}}, "r²SCAN+rVV10_polarisation": {"the_crystal's_bound_charge_by_formal_charges": "0.91 e on each face of the cell (39 μC/cm²), positive on the bottom", "cations'_mean_shift_against_the_anions_along_x_y_and_the_normal_A": {"in_the_crystal": [0.0, -0.201, -0.208], "in_the_film's_middle": [-0.015, -0.101, -0.052]}, "about_that_shift": "The film's is the crystal's, plus the mean change in each middle cation's offset from the centre of the 8 anions that are its nearest in the unstrained crystal.", "that_shift_in_the_middle_along_the_crystal's_as_percent_of_it": 37}, "levels_eV": {"the_top's_vacuum_over_the_bottom's": {"r²SCAN+rVV10": 1.54, "r²SCAN": 1.55, "PBEsol": 1.39, "LDA": 1.37, "HSE06": 1.68}, "about_the_edges": "Against the vacuum beside each face. The film's own edges are its last filled and first empty levels, wherever in the film they lie. The crystal's edges are those of the bulk, placed by the mean potential at the middle layers' cations, so they leave out surface states and confinement.", "the_film's_own_edges": {"r²SCAN+rVV10": {"top": {"ionisation_energy": 5.48, "electron_affinity": 2.75}, "bottom": {"ionisation_energy": 3.94, "electron_affinity": 1.21}, "gap": 2.73}, "one-shot HSE06": {"top": {"ionisation_energy": 6.14, "electron_affinity": 2.33}, "bottom": {"ionisation_energy": 4.6, "electron_affinity": 0.8}, "gap": 3.81}, "HSE06": {"top": {"ionisation_energy": 6.11, "electron_affinity": 2.56}, "bottom": {"ionisation_energy": 4.43, "electron_affinity": 0.88}, "gap": 3.55}}, "the_crystal's_edges": {"r²SCAN+rVV10": {"top": {"ionisation_energy": 6.64, "electron_affinity": 2.26}, "bottom": {"ionisation_energy": 5.1, "electron_affinity": 0.72}, "gap": 4.38}, "one-shot HSE06": {"top": {"ionisation_energy": 7.39, "electron_affinity": 1.78}, "bottom": {"ionisation_energy": 5.85, "electron_affinity": 0.25}, "gap": 5.6}, "HSE06": {"top": {"ionisation_energy": 7.39, "electron_affinity": 1.89}, "bottom": {"ionisation_energy": 5.71, "electron_affinity": 0.21}, "gap": 5.5}}, "change_in_the_crystal's_ionisation_energy_from_the_bare_film_as_the_faces'_mean": {"r²SCAN+rVV10": -0.92, "one-shot HSE06": -0.91, "HSE06": -0.94, "methods_agree_on_the_sign": "yes"}}, "r²SCAN+rVV10_structure": {"about": "Coordinations are Hoppe's effective ones, with their weighted bond lengths. An anion's charge is Bader's, with its hydrogens'. A face's anions are those down to 1.2 Å under its outer layer of cations.", "space_group_within_0.05_A": "P1", "its_cut_leaves_two_like_faces": false, "the_crystal": {"coordination": 6.8, "bond_A": 2.148, "bader_charge_e": 2.68, "anions": ["4 O on 3 cations at 2.12 Å, -1.33 e", "4 O on 4 cations at 2.19 Å, -1.35 e"]}, "layers_of_cations_from_the_top": {"coordination": [5.1, 6.2, 6.6, 6.0, 6.1, 6.3, 6.1, 4.8], "bond_A": [2.102, 2.151, 2.152, 2.118, 2.125, 2.145, 2.139, 2.093], "bader_charge_e": [2.52, 2.62, 2.68, 2.68, 2.68, 2.66, 2.6, 2.5]}, "spacings_between_them_A": [1.617, 1.936, 1.858, 1.836, 1.901, 1.909, 1.526], "their_changes_from_the_crystal's_percent": [-11.6, 5.8, 1.5, 0.3, 3.9, 4.3, -16.6], "each_face's_anions_and_any_foreign_ones_inside": {"top": ["1 NH on 3 cations at 2.26 Å, -1.26 e", "1 NH2 on 1 cation at 2.08 Å, -0.63 e", "3 O on 3 cations at 2.11 Å, -1.32 e"], "bottom": ["1 NH on 3 cations at 2.23 Å, -1.19 e", "1 NH2 on 2 cations at 2.35 Å, -0.68 e", "1 O on 2 cations at 2.00 Å, -1.26 e", "1 O on 3 cations at 2.13 Å, -1.37 e"], "inside": ["2 N on 4 cations at 2.15 Å, -1.66 e"]}, "cell_A": [[5.062, 0.0, 0.0], [0.0, 7.325, 0.0], [0.0, 0.0, 31.5]], "fractional_positions": {"H": "0.8248 0.1117 0.7781; 0.0027 0.2981 0.7738; 0.3933 0.0208 0.7219; 0.5436 0.3110 0.2529; 0.6100 0.7543 0.2504; 0.3434 0.7768 0.2219", "N": "0.8793 0.2125 0.7581; 0.5239 0.9998 0.6973; 0.4586 0.7216 0.6350; 0.5145 0.0068 0.3385; 0.4102 0.2804 0.2761; 0.4103 0.7712 0.2524", "O": "0.4890 0.4923 0.7017; 0.9746 0.5253 0.6923; 0.0520 0.2025 0.6598; 0.9539 0.8264 0.6383; 0.5254 0.2690 0.6323; 0.9720 0.4830 0.5972; 0.5501 0.9924 0.5804; 0.0628 0.0822 0.5761; 0.5159 0.5153 0.5666; 0.0484 0.7428 0.5363; 0.4944 0.2370 0.5202; 0.9751 0.3364 0.5158; 0.5262 0.7861 0.5128; 0.9780 0.0060 0.4779; 0.5327 0.4995 0.4624; 0.0498 0.5962 0.4553; 0.5071 0.0427 0.4517; 0.0679 0.2684 0.4200; 0.5020 0.7583 0.4056; 0.9898 0.8559 0.3980; 0.5383 0.3006 0.3918; 0.9954 0.5208 0.3531; 0.0275 0.1284 0.3387; 0.4922 0.5637 0.3360; 0.9722 0.7988 0.2949; 0.8931 0.3980 0.2762", "Zr": "0.7459 0.2724 0.6973; 0.6919 0.7317 0.6853; 0.2415 0.4768 0.6461; 0.2903 0.0013 0.6338; 0.7491 0.7374 0.5824; 0.7434 0.2657 0.5746; 0.2657 0.0025 0.5234; 0.2753 0.5236 0.5156; 0.7616 0.2608 0.4631; 0.7538 0.7849 0.4593; 0.2757 0.5148 0.4042; 0.2854 0.0489 0.3976; 0.7555 0.7786 0.3503; 0.7078 0.2979 0.3302; 0.2541 0.0244 0.2921; 0.1897 0.5485 0.2916"}}, "notes_on_the_results": {"doubts": ["By formal charges, the crystal's polarisation and any moved ions leave over 11 μC/cm² on each face. So its energy and stress include those of the field and the changed polarisation throughout it, and aren't its faces' own.", "Any faces with which it leaves its phase are passed over, so its faces needn't be those that it has at other thicknesses.", "The bare film that its change counts from is only metastable, 0.24 J/m² over one that has left the phase, in r²SCAN+rVV10.", "No barrier towards the lower film was calculated, so this one may only rest on a shoulder on the way there."]}, "run_times": ["a crystal's r²SCAN+rVV10 relaxation in VASP, with steps from PET-MAD, 10 runs (12 to 24 atoms): 274 to 1,537 s each on 16 vCPUs (AMD EPYC, Intel Xeon).", "a search of the faces with the learned potential PET-MAD, 6 runs (48 to 54 atoms): 233 to 1,054 s each on 16 vCPUs (AMD EPYC, Intel Xeon).", "a film's r²SCAN+rVV10 relaxation in VASP, with steps from PET-MAD, 18 runs (48 to 54 atoms): 298 to 2,246 s each on 16 vCPUs (AMD EPYC, Intel Xeon).", "relaxations with the learned potential PET-MAD, 7 runs (48 to 54 atoms): 41 to 98 s each on 8 vCPUs (AMD EPYC, Intel Xeon).", "a film's single points in VASP, in r²SCAN+rVV10, r²SCAN, PBEsol and the LDA, with Bader's charges by critic2, 2 runs (48 to 54 atoms): 730 to 858 s each on 16 vCPUs (AMD EPYC, Intel Xeon).", "a film's one-shot HSE06 single point in VASP, after one in r²SCAN+rVV10, 2 runs (48 to 54 atoms): 857 to 880 s each on 16 vCPUs (AMD EPYC, Intel Xeon).", "a film's HSE06 single point in VASP, after one in r²SCAN+rVV10, 2 runs (48 to 54 atoms): 4,817 to 8,707 s each on 32 vCPUs (AMD EPYC, Intel Xeon).", "a crystal's single points in VASP, in r²SCAN+rVV10, r²SCAN, PBEsol and the LDA, with Bader's charges by critic2 (12 atoms): 180 s on 8 vCPUs (AMD EPYC).", "a crystal's one-shot HSE06 single point in VASP, after one in r²SCAN+rVV10, 3 runs (12 atoms): 143 to 197 s each on 8 vCPUs (AMD EPYC, Intel Xeon).", "a crystal's HSE06 single point in VASP, after one in r²SCAN+rVV10, 3 runs (12 atoms): 1,148 to 1,358 s each on 32 vCPUs (AMD EPYC).", "a crystal's single points in VASP, in r²SCAN+rVV10, r²SCAN, PBEsol and the LDA, with Bader's charges by critic2, 2 runs (12 atoms): 179 to 240 s each on 16 vCPUs (AMD EPYC).", "a crystal's r²SCAN+rVV10 relaxation in VASP, with steps from PET-MAD, 2 runs (12 atoms): 330 to 446 s each on 8 vCPUs (Intel Xeon).", "a molecule's r²SCAN+rVV10 relaxation in VASP, and its single points in the other functionals, 2 runs (3 to 4 atoms): 344 to 457 s each on 16 vCPUs (AMD EPYC, Intel Xeon)."]}